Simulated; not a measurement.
{"fragment": "CHCHCHCHCHO", "formula": "C5H5O", "face": "Co(0001)", "about": "Part of a network of reactions for the thermal atomic layer deposition of Co on itself. The slab was cut from the crystal at rev-vdW-DF2's lattice (a = 2.478, c = 4.003 Å), and is 6.0 Å thick, with its lowest 50% of atoms held. It's a magnet in rev-vdW-DF2, with up to 1.7 μB on an atom, and the learned potentials that proposed its structures take no spin. In rev-vdW-DF2's tests of this slab with Cl, CO and an adatom, a finer k-mesh than the energies' moved an energy of adsorption by up to 0.02 eV (1.2%), a wider cell (where the site was the same) by 0.01 eV (0.7%), and more held layers by 0.02 eV (0.9%), where the percentages are of those energies' mean size. r²SCAN+rVV10 makes the clean slab a stronger magnet than rev-vdW-DF2 does (1.80 μB an atom against 1.67), and can stand apart on it: counted from CH₄ and H₂, it puts a C atom 0.67 eV higher, against at most 0.13 on the pure metals without spin.", "method": "Plane-wave PAW DFT. rev-vdW-DF2 made the structures and vibrations, from starts that learned potentials proposed, and r²SCAN+rVV10, optB88-vdW and RPBE are single points on those structures. optB88-vdW is close kin to rev-vdW-DF2, so their agreement shows little, and RPBE has no dispersion, so it binds large fragments too weakly. A star marks what is adsorbed. Each fragment is alone in its cell on a clean face, where a film that grows is crowded and rough. Energies are electronic, with no zero-point energy unless they say so. The slab is Co64, with its lowest 32 atoms held, in a cell of 0.85 nm² by 22.5 Å, with a dipole correction. Its k-mesh is 2×2 shifted for structures and 3×3 shifted for energies, which are extrapolated from a Gaussian smearing of 0.2 eV. Each energy had a search for lower electronic states. rev-vdW-DF2's also tested for a magnet, and the other methods have spin only where it found one. Free molecules and solids were relaxed in rev-vdW-DF2 too, in cells and meshes of their own, and each method has one cutoff for them and the slab. Atoms count as bonded within 1.22 times the sum of their covalent radii plus 0.1 Å, and hollows of different stacking aren't told apart. Wavenumbers are with the slab held still, so by the reduced mass the stretch of a bond to one of its atoms is too low, by up to about half where that atom is much the lighter.", "search": "The learned potential PET-MAD relaxed 112 starts, which were made by docking it at random sites. It then tried 96 changes to the lowest. Another learned potential relaxed 144 more starts. DFT relaxed 5 of the proposed structures.", "known_errors": ["Against 9 binding energies of H, O and small molecules on Ru, Rh and Ir, derived from measurements, the mean absolute error was 0.33 eV (29% of the mean size) in rev-vdW-DF2, 0.49 (43%) in r²SCAN+rVV10, 0.33 (29%) in optB88-vdW and 0.29 (25%) in RPBE. In rev-vdW-DF2, all of them were too strong. RPBE's error is mostly that of NH₃ and two alkanes, which it binds too weakly or not at all. In rev-vdW-DF2, 7 differences between them of over 0.2 eV (0.61 on average) were 25% off, and 100% had the right sign. So rev-vdW-DF2 missed our pass mark (0.2 eV and 25%, with differences under 50% off and 85% right in sign). Trends between faces are barely tested. No measured case had a halogen, a precursor or a large ligand, or was on Mo or a compound.", "A random 75 early fragments were searched again, about three times as hard and from another seed. In rev-vdW-DF2 that found a state over 0.1 eV lower (3% of a mean formation energy) in 6 of them, by at most 0.8 eV. The larger ones among them had had about 50 to 65 starts on PET-MAD, where later ones have 112."], "first_starts_that_became_something_else_on_PET-MAD": {"CHCCHCHCHO* + H*": 6, "CHCHCHCHCO* + H*": 2, "cyclo[CH(CHO)CHCHCH]*": 1, "cyclo[CH(O)CHCHCHCH]*": 1, "others": 1}, "formation_energy_eV": {"reaction": "5 CH4(g) + H2O(g) → CHCHCHCHCHO* + 8.5 H2(g)", "rev-vdW-DF2": 4.81, "r²SCAN+rVV10": 5.4, "optB88-vdW": 4.95, "RPBE": 7.35, "range": "2.54 eV, 45% of their mean size (0.59 eV without RPBE)", "signs": "agree"}, "in_rev-vdW-DF2": {"bonded": "C to 3 Co (×3); C to 1 Co (×2); H to 1 Co (×2); O to 1 Co", "bonds_to_the_slab_Å": {"C1–Co(s)": [1.94, 2.08, 2.08], "C3–Co(s)": [2.06], "C5–Co(s)": [2.22, 2.29, 2.32], "H6–Co(s)": [1.84], "C7–Co(s)": [2.04], "C9–Co(s)": [2.24, 2.27, 2.3], "H10–Co(s)": [1.84], "O11–Co(s)": [1.94]}, "own_bonds_Å": {"C1–C3": 1.42, "C3–C5": 1.45, "C5–H6": 1.14, "C5–C7": 1.44, "C7–C9": 1.44, "C9–H10": 1.16, "C9–O11": 1.31}, "bader_charge_e": -1.16, "bader_charges_e": {"C1": -0.43, "C3": -0.09, "C5": -0.19, "C7": -0.12, "C9": 0.52, "O11": -1.05}, "work_function_eV": {"clean": 5.21, "with_it": 4.59}, "d_band_centre_of_the_bonded_atoms_when_clean_eV": -1.39, "moment_of_the_cell_μB": {"clean": 106.89, "with_it": 104.55}, "largest_move_of_a_slab_atom_Å": 0.1, "wavenumbers_cm-1": "105 140 181 271 274 311 374 412 429 440 455 477 596 714 772 829 957 980 1036 1070 1111 1129 1158 1190 1192 1267 1358 1395 2316 2501 2689 3014 3056", "poses_and_their_eV_above_it_on_the_structures_mesh": [["C to 3 Co (×3); C to 1 Co (×2); H to 1 Co (×2); O to 1 Co", 0.0], ["C to 3 Co (×3); C to 1 Co (×2); H to 1 Co (×2); O to 1 Co", 0.03], ["C to 3 Co (×3); C to 1 Co (×2); H to 1 Co; O to 1 Co", 0.03], ["C to 3 Co (×2); C to 1 Co (×2); O to 2 Co", 0.16], ["C to 3 Co; C to 1 Co (×3); C to 2 Co; O to 2 Co", 0.23]], "structure_Å": "C1 0.00 0.00 1.46; H2 -0.15 1.02 1.93; C3 1.03 -0.76 2.09; H4 1.71 -0.29 2.81; C5 1.20 -2.16 1.78; H6 0.24 -2.77 1.81; C7 2.41 -2.88 2.09; H8 3.22 -2.41 2.65; C9 2.50 -4.29 1.79; H10 1.49 -4.87 1.84; O11 3.58 -5.00 2.01; Co(s) -1.16 -0.68 0.07; Co(s) 0.15 1.47 0.00; Co(s) 1.39 -0.66 0.07; Co(s) 0.09 -2.84 -0.02; Co(s) 2.61 -2.83 0.06; Co(s) 1.35 -5.00 0.01; Co(s) 3.87 -5.01 0.09"}, "run_times": ["a search for a fragment's poses with the learned potential PET-MAD (75 atoms): 1,159 s on 16 vCPUs (AMD EPYC).", "relaxations with a learned potential, and not DFT (75 atoms): 18 s on one shared H100.", "rev-vdW-DF2 relaxation of a slab, 6 runs (64 to 75 atoms): 82 to 489 s each on 16 vCPUs (AMD EPYC, Intel Xeon).", "rev-vdW-DF2 single point on a slab, with a search for lower electronic states, 3 runs (64 to 75 atoms): 138 to 294 s each on 16 vCPUs (AMD EPYC, Intel Xeon).", "r²SCAN+rVV10 single point on a slab, with a search for lower electronic states, 2 runs (64 to 75 atoms): 241 to 920 s each on 16 vCPUs (AMD EPYC, Intel Xeon).", "optB88-vdW single point on a slab, with a search for lower electronic states, 2 runs (64 to 75 atoms): 223 to 277 s each on 16 vCPUs (Intel Xeon).", "RPBE single point on a slab, with a search for lower electronic states, 2 runs (64 to 75 atoms): 124 to 140 s each on 16 vCPUs (AMD EPYC).", "rev-vdW-DF2 force constants of an adsorbate by finite differences in the DFT code, 2 runs (75 atoms): 572 to 594 s each on 16 vCPUs (AMD EPYC)."]}